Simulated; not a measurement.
{"what": "Modifying a surface, as before an etch: 2 N replaced by 3 O, on a rearranged form of bare β-Si₃N₄(0001)", "coverage": "6 exchanges in the cell, which is 4.0 per nm², or 2 for each (1×1) cell of the unreconstructed face", "series": "The coverage changes, through 1, 2, 3, 4, 6 and 8 in the cell.", "method": "Plane-wave PAW DFT in our DFT code, with a smooth cutoff centred on 570 eV, a Γ-centred 2×2 mesh, a dipole correction, and Gaussian smearing of 0.02 eV, extrapolated to zero. Slabs and gases were relaxed in r²SCAN+rVV10. RPBE, rev-vdW-DF2 and HSE06 are single points on the r²SCAN+rVV10 structures and lattice, and of those only rev-vdW-DF2 has dispersion. The cell keeps the untreated lattice, so a modified layer can be strained. Energies have no zero-point, thermal or spin–orbit terms, and none is a barrier. Each slab's energy had a search for lower electronic states, spin-polarised ones included (a lighter one in HSE06). Each gas is the lowest of a few shapes, in each functional's own lowest spin, which needn't be the measured ground state.", "starting_surface": "H₁₈N₆₀Si₄₅, over 149.9 Å². The slab was cut from the bulk crystal, with five atomic planes. Its lowest layers are held at the bulk's places, and their cut bonds are capped with H. Its top was annealed with the learned potential PET-MAD-S 1.6, and r²SCAN+rVV10 then chose among several forms. This is the cleaved face, whose threefold Si and twofold N atoms have states in the gap. The crystal's own narrow channels run straight through the slab, to its held back. All that, and any count in its name, describes the surface as it was first made. A further search with nothing added, on learned potentials and then in DFT, found a rearranged form, which is the start here. Its energy against the first, in eV a cell, is -1.51 in r²SCAN+rVV10, -1.93 in RPBE and -1.71 in rev-vdW-DF2. Back bonds broken: 3 Si–N. New ones: 9 Si–N. Pairs of tetrahedra that share an edge, which may be unusually reactive: 9, against 0 at first. Atoms other than H, N, O, S and halogens that lie over 1.2 Å from the first places that they best match: 3 Si (up to 2.2 Å). A real surface needn't have this form.", "search": "Basin hopping with short anneals, on the learned potentials PET-MAD-XS and PET-MAD-S (1.6), which have no spin, tried 28,049 structures, with the added atoms on the surface, in its bonds and beneath it. From the lowest, 200 more were tried on another learned potential. The lowest from a search that began on the surface as it was first made was a start and a candidate too. The lowest structures at a neighbouring coverage (after a further search) were also tried here, first on a learned potential. The structure shown was missed by this coverage's own search, and found by a further search from a neighbouring coverage's lowest. The surface's own atoms could move, but none was added or lost beyond the exchange, which fixes only the net composition. A structure didn't count if a molecule had come off, if two like added atoms had bonded, if one lay among the held atoms, or if it stood over 6 Å above the starting top. DFT calculated 23 of them and relaxed 12, with PET-MAD-S choosing the optimiser's steps. The lowest in this cell needn't be the real surface's form, nor one that it can reach.", "known_errors": "This surface's values haven't been checked against measurements. On elemental metals, r²SCAN+rVV10 overbound 14 measured adatoms by a mean 12% of their bonds (0.41 eV), and RPBE erred by 5%. Against nine measured enthalpies of reactions among main-group gases, the bare electronic energies were off by a mean 2% (0.16 eV) in r²SCAN+rVV10, 8% in RPBE, 5% in rev-vdW-DF2 and 2% in HSE06. Against four of tungsten's fluorides, which also lack spin–orbit coupling, r²SCAN+rVV10 overbound by a mean 7% (0.9 eV). Removal energies haven't been checked against measurements, and aren't etch rates. They can jump by several eV between coverages, with how well the hole heals. Of about 1,600 whose remaining atoms another calculation also reached, a fifth were over 10% lower with the rest in its lowest known form. RPBE's removal energies can be far below the others'. In one test each on Si, TiN and HfO₂, relaxing the slabs in RPBE at its own volume raised them by 1, 5 and 19% (up to 0.65 eV), which closed under a fifth of that difference. A second search, twice as hard and from another seed, ended over 0.05 eV a cell above or below the first in 3 of 78 plain overlayers, and in 33 of 76 rebuilt layers. Those 33 differed by a median 3% of the mean reaction energy (0.04 eV), and four by over 10%. On the same structures and one k-point, VASP differed from our DFT code by a mean 0.7% in both 173 reaction energies (0.01 eV) and 100 removal energies (0.03 eV). Lower structures can still have been missed. A rebuilt layer's shift of levels depends on the structure that its search ended in, which all the methods share. In 76 such layers a second search moved it by a mean 22% (0.24 eV) in r²SCAN+rVV10, and by up to 2 eV, with a change of sign. It moved 78 plain overlayers' shifts by a mean 4%, and seven of those by 0.05 to 0.5 eV.", "lowest_structure_in_r²SCAN+rVV10": "Back bonds broken in the cell, besides those of the atoms that were exchanged: 2. Added atoms that lie beneath a neighbour: 1. Atoms other than H, N, O, S and halogens that lie over 1.2 Å from the starting places that they best match: 7 Si (up to 3.6 Å). New bonds among the surface's own atoms: 2 Si–N.", "reaction_energies_eV (negative is downhill)": [{"reaction": "2 N(surface) + 3 H₂O(g) → 3 O(surface) + 2 NH₃(g)", "mean_from_the_starting_surface": {"r²SCAN+rVV10": -5.93, "RPBE": -5.06, "rev-vdW-DF2": -5.4, "HSE06": -5.59}, "methods_on_its_sign": "they agree", "mean_from_4_to_6_in_the_cell": {"r²SCAN+rVV10": -5.94, "RPBE": -5.0, "rev-vdW-DF2": -5.46, "HSE06": -5.54}}, {"reaction": "2 N(surface) + 3/2 O₂(g) → 3 O(surface) + N₂(g)", "mean_from_the_starting_surface": {"r²SCAN+rVV10": -11.39, "RPBE": -10.53, "rev-vdW-DF2": -10.99, "HSE06": -11.22}, "methods_on_its_sign": "they agree"}], "the_modified_layer": {"about": "All in r²SCAN+rVV10, as means over each group. For the surface's own atoms, two numbers are the values before and after the modification. Bonds are judged by distance. A back bond joins two of the starting surface's atoms, other than H and terminal groups, and counts as broken once it's 25% longer or another atom has gone into it. ICOHP (more negative for a stronger covalent bond, and not a bond energy) and the bond order ICOBI come from our DFT code's own, still provisional projection, and compare only between bonds of the same elements. Bader's charges are left out where their basins are in doubt. Löwdin's depend on the projection, and show only trends.", "added_atoms": [{"atoms": "17 O, bonded to 2 Si", "height_over_those_Å": 0.58, "Bader_charge_e": -1.67, "Löwdin_charge_e": -0.8, "O–Si": {"length_Å": 1.637, "range_Å": [1.59, 1.68], "ICOHP_eV": -8.75, "ICOBI": 0.75}}, {"atoms": "1 O, bonded to 2 Si, with at least one of those over 0.6 Å above it", "height_over_those_Å": 0.28, "Bader_charge_e": -1.67, "Löwdin_charge_e": -0.78, "O–Si": {"length_Å": 1.664, "ICOHP_eV": -8.69, "ICOBI": 0.78}}], "lowest_and_highest_added_atom_over_the_starting_top_Å": [-2.18, 1.55], "mean_distance_to_the_nearest_like_added_atom_Å": {"O": 2.61}, "the_surface's_atoms": [{"atoms": "9 Si, bonded to 1 O of the added atoms", "rise_Å": 0.09, "Bader_charge_e": [3.18, 3.21], "change_of_Löwdin_charge_e": 0.09, "back_bonds_an_atom": {"before": 4.0, "kept": 2.7, "lost_in_the_exchange": 1.3, "new": {"N": 0.1}}, "kept_back_bonds": {"to": "N", "length_Å": [1.738, 1.719], "ICOHP_eV": [-8.15, -8.45], "ICOBI": [0.805, 0.839]}}, {"atoms": "6 Si, bonded to 2 O of the added atoms", "rise_Å": 0.06, "Bader_charge_e": [3.13, 3.28], "change_of_Löwdin_charge_e": 0.19, "back_bonds_an_atom": {"before": 3.7, "kept": 1.8, "lost_in_the_exchange": 1.8, "new": {"N": 0.2}}, "kept_back_bonds": {"to": "N", "length_Å": [1.738, 1.721], "ICOHP_eV": [-8.42, -8.36], "ICOBI": [0.893, 0.807]}}, {"atoms": "5 Si, bonded to 3 O of the added atoms", "rise_Å": 0.81, "Bader_charge_e": [3.09, 3.3], "change_of_Löwdin_charge_e": 0.29, "back_bonds_an_atom": {"before": 3.8, "kept": 1.0, "broken": 0.4, "lost_in_the_exchange": 2.4}, "kept_back_bonds": {"to": "N", "length_Å": [1.812, 1.746], "ICOHP_eV": [-7.08, -7.51], "ICOBI": [0.759, 0.731]}}], "broken_back_bonds_in_the_cell": 2}, "levels_eV": {"about": "The edges are the highest filled and lowest empty levels on the mesh, from the vacuum over the top face. The whole slab's are often states of its untreated back, so the upper half's take only levels with a third or more of their weight above about the starting slab's middle, and can jump by 1 eV or more as a level crosses that share. They are a thin slab's, which may be surface states, and aren't the bulk's ionisation energy or electron affinity.", "edges": {"r²SCAN+rVV10": {"before": {"whole_slab": [-6.38, -3.11], "upper_half": [-6.38, -3.11]}, "after": {"whole_slab": [-7.11, -2.7], "upper_half": [-7.11, -2.7]}}, "HSE06": {"before": {"whole_slab": [-6.97, -2.82], "upper_half": [-6.97, -2.82]}, "after": {"whole_slab": [-7.78, -2.7], "upper_half": [-7.78, -2.46]}}}, "rise_of_the_vacuum_level_over_the_held_atoms'_potential": {"r²SCAN+rVV10": 0.53, "RPBE": 0.5, "rev-vdW-DF2": 0.5, "HSE06": 0.59}}, "other_structures": {"others_that_r²SCAN+rVV10_relaxed_to_within_0.01_to_0.2_eV_a_cell": 1, "some_with_other_sites_or_bonds (which needn't be the next lowest)": [{"r²SCAN+rVV10_energy_above_this_one_eV_a_cell": 1.74, "added_atoms": "12 O bonded to 2 Si; 6 O bonded to 2 Si, with at least one of those over 0.6 Å above it. Broken bonds of the surface's own: 3. New ones: 3."}, {"r²SCAN+rVV10_energy_above_this_one_eV_a_cell": 3.55, "added_atoms": "18 O bonded to 2 Si. Broken bonds of the surface's own: 0. New ones: 3."}]}, "structure": {"about": "Relaxed in r²SCAN+rVV10, in Cartesian Å, and without its 39 deepest atoms.", "cell": [[13.158, 0.0, 0.0], [-6.579, 11.395, 0.0], [0.0, 0.0, 27.0]], "added": ["O 4.32 11.06 11.04", "O 4.47 3.93 10.79", "O 6.58 9.38 10.27", "O 2.14 9.46 10.18", "O 6.88 2.75 10.07", "O 0.08 0.45 9.80", "O 8.61 0.51 9.66", "O 6.04 5.17 8.89", "O 1.71 7.18 8.89", "O -4.38 10.14 8.83", "O -0.17 9.46 8.80", "O 9.00 2.81 8.77", "O -2.28 6.27 8.71", "O -0.15 2.67 8.70", "O 0.10 5.31 7.41", "O 11.04 1.19 7.36", "O -2.19 8.70 7.34", "O 4.17 4.94 7.31"], "others": ["N 2.03 2.29 10.33", "Si 5.60 10.66 10.05", "Si 3.46 2.88 10.02", "Si 3.15 10.71 9.91", "Si 5.66 3.74 9.62", "N 8.37 7.49 9.43", "Si 1.01 1.63 9.18", "Si 7.66 8.94 9.10", "Si 7.80 1.79 9.09", "Si 1.32 8.80 8.94", "N 4.45 10.23 8.82", "N 4.59 2.62 8.80", "Si 9.26 6.50 8.59", "N 4.40 7.48 7.78", "N -2.15 11.34 7.73", "N 6.83 1.48 7.64", "N 1.83 1.20 7.63", "Si 5.35 6.02 7.61", "Si -3.90 11.09 7.61", "Si 4.98 9.17 7.60", "N 6.72 9.02 7.58", "Si 5.07 1.56 7.57", "Si -1.13 9.93 7.55", "Si 2.67 7.38 7.54", "N 8.68 5.26 7.54", "N -2.14 3.87 7.52", "Si -1.51 5.45 7.49", "Si 9.34 3.67 7.48", "Si -1.15 2.50 7.47", "N 2.13 9.02 7.43", "N 8.76 7.60 6.23", "N 2.14 3.75 6.22", "N 8.80 0.06 6.18", "Si 1.49 2.13 6.17", "N 6.34 6.12 6.16", "Si 7.69 9.01 6.15", "Si 7.74 1.42 6.13", "Si 10.53 0.23 6.13", "Si 1.13 5.17 6.12", "Si 8.07 6.00 6.11", "N 2.17 6.55 6.10", "N 4.60 2.40 6.10", "N -0.18 10.02 6.10", "N 4.60 10.00 6.09", "N 8.73 2.84 6.09", "N -4.36 10.35 6.09", "Si 1.56 9.86 6.08", "Si 3.84 3.97 6.07", "Si -2.69 7.83 6.06", "N -1.97 6.27 6.05", "N -0.20 2.42 6.05", "Si 5.06 1.59 4.65", "Si 5.06 9.19 4.65", "Si -1.52 5.39 4.65", "Si -3.91 11.18 4.65", "Si 2.67 7.38 4.65", "Si 9.25 3.59 4.65", "Si -1.15 10.02 4.65", "Si 5.43 6.22 4.65", "Si -1.15 2.42 4.65", "N 4.39 0.00 4.65", "N 4.39 7.60 4.65", "N -2.19 3.80 4.65", "N 0.20 5.20 4.65", "N 6.78 1.41 4.65", "N 6.78 9.00 4.65", "N 1.97 1.37 4.65", "N 1.97 8.97 4.65", "N 8.55 5.17 4.65", "N 4.41 4.82 4.65", "N 10.98 1.02 4.65", "N -2.17 8.62 4.65"]}, "run_times": ["r²SCAN+rVV10 relaxation of the starting surface in our DFT code, with other functionals' single points, 2 runs (123 atoms): 472 to 1,099 s each on 16 vCPUs (AMD EPYC, Intel Xeon).", "r²SCAN+rVV10 relaxations of a gas in our DFT code, with other functionals' single points, 4 runs (2 to 4 atoms): 56 to 800 s each on 8 vCPUs (AMD EPYC).", "relaxations with the treatment undone, on the learned potential PET-MAD-S (1.6): 179 s on 16 vCPUs (AMD EPYC 9755).", "HSE06 single points in our DFT code, from r²SCAN+rVV10's states, 2 runs (123 to 129 atoms): 32 to 36 s each on one H100.", "basin hopping on the learned potentials PET-MAD-XS and PET-MAD-S (1.6), 6 runs (129 atoms): 3,862 to 5,923 s each on 16 vCPUs (AMD EPYC, Intel Xeon).", "random changes to structures, with no calculation: 13 s on 4 vCPUs (AMD EPYC).", "relaxations with a learned potential, and not DFT, 4 runs (129 atoms): 2 to 16 s each on one shared H100.", "r²SCAN+rVV10 relaxations of a coverage's candidates in our DFT code, with other functionals' single points, 2 runs (129 atoms): 1,130 to 1,959 s each on 16 vCPUs (AMD EPYC, Intel Xeon 6975P-C)."]}